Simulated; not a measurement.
{"material": "amorphous SiO₂/largely crystalline HfO₂ with an oxide layer of 50% Ba and 50% Tl, at 10.9×10¹⁴ cations/cm²", "family": "thinner and thicker dipole layers between amorphous silica and largely crystalline hafnia", "design": {"dopant": "Tl", "codopant": "Ba", "share": 50, "cations": 12}, "added_cations_1e14_per_cm2": {"Ba": 5.44, "Tl": 5.44}, "method": "Learned potentials made this structure. NEP89 quenched the two films, and PET-MAD relaxed them, and then, with every mass set to 25 u, melted the middle of the stack at 5000 K, held it at 3200 K for 4.5 ps, cooled it to 1400 K in 9 ps and then to 100 K, and relaxed it. r²SCAN at 500 eV (PAW, Γ point, dipole correction) then relaxed it for up to 12 steps, towards 0.12 eV/Å. Atoms tagged 0 stayed where the potentials put them, and those tagged 2 moved as one body. The undoped stacks' and crystalline oxides' values were calculated beforehand in the DFT code, with the same PAW files. A threshold shift is the vacuum step of a blank, which is the same stack with a layer of HfO₂, less this stack's. The blank's layer has as many cations as this one. What HSE06 adds to the blank is taken from a blank with eight. No cell was tested for whether bonds still join the silica to the hafnia.", "check_against_measurements": "At this dose the method failed its check. With La, Al and Y, mean shifts from the blank were 0.37 V off, where predicting no shift gives 0.29, though the three came out in the measured order. From the stack with no layer, which wasn't the check's zero, they were 0.20 V off. The measured values were interpolated or scaled from other doses, and the other elements and quantities are unchecked at this one. No measured shift was compared for Ba. No measured shift was compared for Tl.", "limits": "There is no silicon channel, gate metal or fixed charge, and the layer was put at the interface by hand. The potentials have no explicit long-range electrostatics. PET-MAD's energies favour large dipoles more than r²SCAN's do, so it probably exaggerates differences between layers. The slab's free faces can set its gap. The melt's height is fixed by an assumed volume for each oxide, which the added thickness mostly repeats.", "note": "This is one small glass. Its step scatters from glass to glass by 0.6 to 1.2 V, depending on the layer, so only the mean of many is a prediction. A state's shares are as the DFT code divides it among the atoms, and another division would give other shares.", "zero_of_the_shifts": "The blank only adds HfO₂ to HfO₂, which should shift nothing, yet its vacuum step lies 0.41 ± 0.05 V from that of the stack with no layer, for an unknown cause. So the zero of these shifts is unsure by about that much, and those from the blank were mostly more negative than the measured ones.", "threshold_shift_of_all_cells_V": {"mean": -1.543, "standard_error": 0.081, "cells": 124, "mean_from_the_stack_with_no_layer": -1.138}, "r2SCAN": {"vacuum_step_hafnia_less_silica_eV": 0.328, "slab_gap_eV": 3.237, "highest_filled_state_shares": {"O": 0.65, "Si": 0.01, "Hf": 0.03, "Ba": 0.01, "Tl": 0.3}, "lowest_empty_state_shares": {"O": 0.28, "Si": 0.01, "Hf": 0.02, "Ba": 0.1, "Tl": 0.58}, "threshold_shift_V": -2.104, "largest_force_left_eV_per_angstrom": 0.114, "dopants": {"Ba": {"effective_coordination_number": 5.19, "oxygen_bond_angstrom": 2.662, "share_of_its_oxygens_on_Si": 0.61, "share_of_its_oxygens_on_Hf": 0.39}, "Tl": {"effective_coordination_number": 3.15, "oxygen_bond_angstrom": 2.552, "share_of_its_oxygens_on_Si": 0.5, "share_of_its_oxygens_on_Hf": 0.56}}, "Si_O_Si_bridges": 42, "oxygens_on_one_Si": 12, "O_O_bonds": 0}, "structure_from_the_learned_potentials": {"cell_angstrom": [10.5, 10.5, 31.0], "elements": "O Si O Si O O O O O O Si O Si O O O O Si O Si O O O Si O O Si O O O O Si Si Si O O Si O Si O O O O O O O Si Si Si O Si O Si Si O Si O O O O Si O Si Si O O O O O O Si O O Hf O O O O O O O Hf O O Hf O O Hf Hf Hf Hf O O O O O Hf O O O O O Hf O Hf Hf Hf O Hf O Hf Hf O O O Hf O Hf Hf O O O O Hf O O O O O O Hf O O Hf O O Hf O O Hf Hf O O O Ba Ba O O Ba Tl Tl O Tl Ba Ba Tl O O Tl Ba Tl O O O O", "tags": "100011000101101101011011100110011111000111001110001001111000010000000100112112122211122211122211212112212121122112112112212212222112221121122211111111111111111111111", "positions_angstrom": [[1.297, 3.619, 10.221], [8.499, 0.38, 6.561], [6.005, 5.307, 8.153], [9.253, 5.872, 7.096], [6.465, 1.382, 12.438], [6.557, 3.645, 10.348], [2.183, 1.842, 8.341], [8.112, 10.235, 8.004], [0.698, 2.908, 6.421], [6.36, 8.961, 9.534], [9.8, 2.844, 7.268], [9.173, 7.6, 10.965], [1.017, 2.205, 9.483], [5.594, 0.103, 7.534], [4.462, 4.696, 12.249], [8.454, 10.407, 11.322], [1.512, 9.627, 8.01], [5.827, 8.096, 10.858], [10.091, 1.973, 8.605], [9.338, 6.403, 9.973], [4.276, 4.171, 9.679], [7.318, 10.379, 5.549], [6.686, 1.07, 9.804], [4.272, 5.376, 10.835], [8.255, 6.696, 14.951], [7.854, 5.862, 6.263], [1.434, 7.113, 6.246], [2.545, 10.24, 12.066], [2.413, 8.532, 9.997], [1.994, 0.681, 5.981], [9.397, 4.352, 7.634], [9.745, 6.599, 15.522], [1.348, 0.845, 12.277], [1.4, 5.149, 10.838], [0.28, 7.031, 14.257], [4.501, 8.886, 11.413], [5.011, 2.874, 6.346], [5.503, 6.865, 6.045], [4.252, 7.87, 6.053], [6.734, 7.94, 12.143], [2.251, 7.718, 12.575], [0.993, 1.074, 10.621], [9.069, 6.907, 8.359], [4.816, 9.271, 5.337], [0.396, 5.995, 9.947], [5.267, 6.604, 10.422], [7.846, 4.018, 11.314], [2.5, 8.381, 8.402], [2.096, 2.129, 6.737], [8.59, 2.023, 6.538], [2.92, 8.762, 11.546], [5.71, 4.23, 5.765], [5.738, 3.947, 9.029], [1.644, 6.514, 13.524], [8.577, 5.036, 10.291], [7.552, 1.192, 11.302], [1.202, 5.277, 12.475], [1.685, 7.072, 7.866], [0.053, 6.23, 6.128], [9.991, 10.393, 6.255], [1.025, 9.971, 6.48], [2.779, 5.909, 10.551], [6.66, 10.376, 8.716], [6.28, 5.552, 6.552], [3.852, 8.416, 7.52], [5.303, 1.534, 5.464], [3.381, 3.003, 6.312], [5.571, 2.79, 7.89], [1.128, 8.597, 5.652], [9.953, 7.792, 16.662], [5.718, 0.02, 5.911], [2.946, 6.941, 5.561], [10.264, 1.319, 20.661], [9.632, 8.412, 21.624], [6.404, 9.163, 23.843], [4.916, 2.28, 21.162], [10.261, 6.606, 21.132], [6.401, 3.916, 23.844], [2.904, 9.205, 19.805], [8.154, 3.59, 25.655], [8.153, 8.841, 25.656], [4.651, 5.03, 24.138], [3.575, 4.598, 16.933], [1.221, 9.544, 21.938], [9.663, 3.065, 21.45], [9.902, 9.164, 23.839], [1.16, 1.148, 25.602], [8.152, 10.279, 24.129], [0.754, 8.248, 18.047], [3.115, 2.995, 21.65], [4.39, 5.845, 20.34], [9.905, 1.189, 23.648], [4.654, 1.148, 25.602], [2.9, 3.917, 23.845], [10.138, 4.066, 19.787], [10.24, 8.931, 19.788], [4.654, 10.278, 24.13], [4.608, 9.895, 22.072], [1.15, 3.588, 25.663], [0.974, 6.286, 18.581], [8.156, 9.924, 22.015], [6.403, 6.44, 23.653], [2.902, 7.694, 25.234], [7.85, 7.622, 21.059], [2.902, 2.441, 25.23], [4.48, 8.99, 18.272], [9.903, 2.443, 25.23], [2.575, 6.706, 21.04], [1.246, 0.154, 20.042], [1.148, 8.841, 25.657], [1.152, 5.028, 24.137], [1.131, 5.461, 20.431], [6.032, 9.383, 19.494], [2.905, 1.194, 23.642], [5.096, 7.938, 16.613], [3.119, 8.536, 21.694], [4.648, 3.588, 25.658], [6.392, 8.986, 21.4], [3.668, 6.577, 16.59], [9.906, 3.913, 23.843], [8.145, 1.151, 25.6], [1.148, 4.0, 21.987], [1.159, 6.4, 25.606], [1.151, 10.28, 24.129], [0.115, 0.309, 13.094], [2.907, 6.444, 23.65], [2.901, 9.168, 23.848], [9.902, 6.44, 23.652], [8.154, 6.4, 25.608], [4.965, 7.482, 21.37], [6.428, 3.548, 21.582], [6.401, 1.19, 23.644], [4.654, 8.837, 25.656], [6.403, 7.692, 25.234], [7.827, 2.379, 20.785], [8.212, 4.535, 22.051], [9.903, 7.696, 25.232], [4.565, 4.636, 22.098], [2.465, 1.686, 20.3], [6.4, 2.442, 25.228], [8.154, 5.03, 24.135], [4.653, 6.397, 25.612], [4.185, 0.252, 17.518], [2.475, 8.172, 17.031], [4.351, 1.971, 11.466], [4.666, 2.518, 18.503], [4.162, 6.797, 18.632], [8.577, 2.536, 11.286], [1.115, 3.826, 17.454], [10.135, 2.775, 13.661], [2.406, 0.068, 15.916], [2.702, 6.125, 14.683], [5.89, 6.465, 13.774], [8.788, 8.842, 13.273], [8.296, 5.95, 19.295], [8.316, 0.643, 19.148], [2.984, 4.286, 20.007], [2.006, 2.194, 12.816], [7.618, 4.251, 15.183], [9.984, 9.515, 9.728], [3.738, 3.688, 14.458], [7.613, 4.579, 12.763], [6.074, 4.685, 19.934], [0.995, 10.358, 18.067], [10.067, 5.131, 16.101]]}, "structure_after_r2SCAN": {"cell_angstrom": [10.5, 10.5, 31.0], "elements": "O Si O Si O O O O O O Si O Si O O O O Si O Si O O O Si O O Si O O O O Si Si Si O O Si O Si O O O O O O O Si Si Si O Si O Si Si O Si O O O O Si O Si Si O O O O O O Si O O Hf O O O O O O O Hf O O Hf O O Hf Hf Hf Hf O O O O O Hf O O O O O Hf O Hf Hf Hf O Hf O Hf Hf O O O Hf O Hf Hf O O O O Hf O O O O O O Hf O O Hf O O Hf O O Hf Hf O O O Ba Ba O O Ba Tl Tl O Tl Ba Ba Tl O O Tl Ba Tl O O O O", "tags": "100011000101101101011011100110011111000111001110001001111000010000000100112112122211122211122211212112212121122112112112212212222112221121122211111111111111111111111", "positions_angstrom": [[1.404, 3.471, 10.281], [8.499, 0.38, 6.561], [6.005, 5.307, 8.153], [9.253, 5.872, 7.096], [6.368, 1.478, 12.4], [6.48, 3.619, 10.378], [2.183, 1.842, 8.341], [8.112, 10.235, 8.004], [0.698, 2.908, 6.421], [6.357, 8.944, 9.475], [9.8, 2.844, 7.268], [9.479, 7.522, 10.989], [1.026, 2.134, 9.478], [5.594, 0.103, 7.534], [4.364, 4.803, 12.101], [8.297, 10.368, 11.362], [1.512, 9.627, 8.01], [5.825, 8.029, 10.752], [10.091, 1.973, 8.605], [9.342, 6.349, 9.957], [4.234, 4.18, 9.573], [7.318, 10.379, 5.549], [6.647, 1.074, 9.784], [4.151, 5.426, 10.668], [8.318, 6.55, 14.902], [7.854, 5.862, 6.263], [1.434, 7.113, 6.246], [2.638, 10.226, 12.057], [2.52, 8.559, 9.988], [1.994, 0.681, 5.981], [9.397, 4.352, 7.634], [9.846, 6.468, 15.392], [1.339, 0.711, 12.237], [1.355, 5.042, 10.745], [0.311, 6.957, 14.11], [4.61, 8.856, 11.482], [5.011, 2.874, 6.346], [5.503, 6.865, 6.045], [4.252, 7.87, 6.053], [6.848, 7.639, 11.884], [2.335, 7.655, 12.509], [1.038, 0.962, 10.568], [9.069, 6.907, 8.359], [4.816, 9.271, 5.337], [0.254, 5.613, 9.759], [5.084, 6.674, 10.201], [7.781, 4.0, 11.32], [2.5, 8.381, 8.402], [2.096, 2.129, 6.737], [8.59, 2.023, 6.538], [3.016, 8.745, 11.547], [5.71, 4.23, 5.765], [5.738, 3.947, 9.029], [1.683, 6.43, 13.402], [8.356, 5.149, 10.335], [7.462, 1.199, 11.295], [1.174, 5.24, 12.35], [1.685, 7.072, 7.866], [0.053, 6.23, 6.128], [9.991, 10.393, 6.255], [1.025, 9.971, 6.48], [2.647, 5.898, 10.348], [6.66, 10.376, 8.716], [6.28, 5.552, 6.552], [3.852, 8.416, 7.52], [5.303, 1.534, 5.464], [3.381, 3.003, 6.312], [5.571, 2.79, 7.89], [1.128, 8.597, 5.652], [10.106, 7.63, 16.533], [5.718, 0.02, 5.911], [2.946, 6.941, 5.561], [10.565, 1.243, 20.202], [9.918, 8.279, 21.202], [6.722, 9.042, 23.375], [5.239, 2.184, 20.757], [10.573, 6.509, 20.593], [6.72, 3.795, 23.376], [3.167, 9.083, 19.344], [8.473, 3.469, 25.187], [8.472, 8.72, 25.188], [4.97, 4.909, 23.67], [3.998, 4.49, 16.538], [1.553, 9.473, 21.503], [9.979, 2.986, 20.98], [10.221, 9.043, 23.371], [1.479, 1.027, 25.135], [8.471, 10.158, 23.662], [1.082, 8.15, 17.722], [3.437, 2.904, 21.215], [4.709, 5.746, 19.89], [10.224, 1.068, 23.18], [4.973, 1.027, 25.134], [3.218, 3.796, 23.377], [10.494, 3.965, 19.313], [10.559, 8.869, 19.4], [4.972, 10.157, 23.662], [4.917, 9.796, 21.601], [1.469, 3.467, 25.195], [1.466, 6.163, 18.099], [8.471, 9.822, 21.544], [6.721, 6.319, 23.185], [3.221, 7.573, 24.766], [8.155, 7.527, 20.587], [3.22, 2.32, 24.762], [4.762, 8.938, 17.835], [10.222, 2.322, 24.763], [2.9, 6.602, 20.602], [1.552, 0.075, 19.632], [1.467, 8.72, 25.189], [1.471, 4.908, 23.669], [1.478, 5.36, 19.971], [6.322, 9.348, 19.036], [3.224, 1.073, 23.174], [5.33, 7.907, 16.141], [3.435, 8.435, 21.246], [4.967, 3.467, 25.19], [6.7, 8.901, 20.929], [3.927, 6.52, 16.233], [10.224, 3.792, 23.376], [8.464, 1.03, 25.132], [1.466, 3.939, 21.538], [1.477, 6.28, 25.138], [1.47, 10.159, 23.661], [0.1, 0.005, 12.892], [3.226, 6.323, 23.182], [3.22, 9.047, 23.38], [10.221, 6.319, 23.185], [8.473, 6.279, 25.14], [5.286, 7.392, 20.904], [6.753, 3.469, 21.125], [6.719, 1.07, 23.176], [4.972, 8.717, 25.188], [6.722, 7.571, 24.767], [8.14, 2.324, 20.269], [8.539, 4.443, 21.582], [10.222, 7.575, 24.764], [4.883, 4.547, 21.633], [2.786, 1.594, 19.871], [6.719, 2.322, 24.76], [8.473, 4.909, 23.667], [4.971, 6.276, 25.144], [4.458, 0.195, 17.082], [2.754, 8.162, 16.618], [4.23, 2.048, 11.431], [5.045, 2.358, 18.158], [4.478, 6.747, 18.204], [8.535, 2.524, 11.235], [1.45, 3.706, 17.056], [9.983, 2.484, 13.64], [2.642, -0.001, 15.565], [2.719, 5.961, 14.529], [5.921, 6.29, 13.578], [8.703, 8.713, 13.288], [8.628, 5.827, 18.826], [8.688, 0.53, 18.666], [3.318, 4.175, 19.547], [1.822, 2.099, 12.843], [7.702, 4.214, 15.236], [9.946, 9.536, 9.798], [4.149, 3.491, 14.418], [7.559, 4.479, 12.802], [6.386, 4.599, 19.474], [1.277, 10.279, 17.666], [10.161, 4.98, 15.92]]}, "run_times": ["melt and quench of 2 cells with the learned potential PET-MAD, 64 runs (165 atoms): 3,746 to 5,618 s each on 4 vCPUs (AMD EPYC).", "r²SCAN relaxation, 124 runs (165 atoms): 135 to 843 s each on 16 vCPUs (AMD EPYC, Intel Xeon).", "HSE06 single point, 4 runs (165 atoms): 507 to 550 s each on 16 vCPUs (AMD EPYC)."]}